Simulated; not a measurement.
{"formula": "Cd2AuGaTe4", "space_group": "I-42m", "property": "orbital make-up of the electronic states", "method": {"name": "r²SCAN+rVV10, with Löwdin's projections of the states", "program": "our DFT code", "known_error": "In our tests on 61 crystals, our DFT code and VASP agreed within 0.05 eV on a centre and 1 point on a share nine times in ten, but another choice of orbitals often changes a share by 10 to 60% of itself, and typically moves a centre by 0.1 eV, or by 0.3 for an early metal's d and 0.7 for a metal's p."}, "notes": ["Our DFT code projects the states on free atoms' orbitals, made orthogonal by Löwdin's method, and our own script averages over energy, so counts and shares are approximate.", "A shell's centre is the mean energy of the middle 80% of its filled states, over all its element's atoms, and its marks are the means around their 10% and 90% points. Its count includes its share of the bonds, so a formally empty shell has one too.", "In our tests against measurement (in arXiv:1505.05245 and arXiv:2007.11150), r²SCAN put the d states of Zn and Cd 1.6 to 3.2 eV too high.", "Energies are from the valence-band top, and states are counted down to −12 eV, or −17 for Cd 4d, Ga 4s, Ga 4p, Te 5s and Te 5p. A shell may have gaps between its marks, so its centre is a mean and needn't be a level. Weight in a distant band can pull a mark far out, and the centre too.", "The shares of the highest filled and the lowest empty state are means over any states that are degenerate with them. Those within 0.3 eV can differ, since a flatter band nearby can outweigh that state.", "These states are calculated without spin–orbit coupling, which would split Au 5d and Te 5p, and could mix or swap the make-up of the band edges.", "The remaining notes are on the crystal's structure and ground state.", "The ground state's two gaps alone don't show whether spin–orbit coupling has inverted the bands.", "Without spin–orbit coupling, a narrow gap in r²SCAN+rVV10 of a compound of Sb, Te, Hg or Tl can be too wide as well as too narrow.", "With spin–orbit coupling a gap in r²SCAN+rVV10 is usually too narrow, unless the bands are inverted, so it needn't be nearer the real one than the gap without."], "caution": "Some of these results are doubtful; see the notes after them.", "structure": {"cell": {"a": 6.36, "c": 12.644}, "sites": [["Au", "2a", 0, 0, 0], ["Cd", "4d", 0, 0.5, 0.25], ["Ga", "2b", 0, 0, 0.5], ["Te", "8i", 0.2571, 0.2571, 0.1168]], "relaxed_in": "r²SCAN+rVV10", "starting_structure": "a guess, made by putting other elements into a known structure and scaling its cell"}, "values": {"filled_shells": {"Au 5d": {"electrons_per_atom": 9.8, "centre_eV": -3.58, "lower_mark_eV": -4.6, "upper_mark_eV": -1.4}, "Cd 4d": {"electrons_per_atom": 10.0, "centre_eV": -8.83, "lower_mark_eV": -9.0, "upper_mark_eV": -8.6}, "Ga 4s": {"electrons_per_atom": 1.2, "centre_eV": -7.48, "lower_mark_eV": -12.2, "upper_mark_eV": -4.4}, "Ga 4p": {"electrons_per_atom": 1.9, "centre_eV": null, "lower_mark_eV": null, "upper_mark_eV": -1.9}, "Te 5s": {"electrons_per_atom": 1.8, "centre_eV": -11.48, "lower_mark_eV": -12.2, "upper_mark_eV": -7.3}, "Te 5p": {"electrons_per_atom": 4.7, "centre_eV": -2.8, "lower_mark_eV": -5.4, "upper_mark_eV": -0.8}}, "shares_within_0.3_eV_of_the_valence_band_top_percent": {"Te 5p": 78, "Au 5d": 15, "Cd 4d": 2, "Ga 4p": 1, "the rest": 4}, "shares_within_0.3_eV_of_the_conduction_band_bottom_percent": {"Te 5s": 23, "Ga 4s": 17, "Te 5p": 17, "Au 5d": 2, "the rest": 41}, "shares_of_the_highest_filled_state_percent": {"Te 5p": 80, "Au 5d": 16, "Cd 4d": 2, "the rest": 3}, "shares_of_the_lowest_empty_state_percent": {"Te 5s": 28, "Ga 4s": 19, "Te 5p": 5, "Au 5d": 1, "the rest": 47}}, "ground_state": {"method": "r²SCAN+rVV10", "program": "our DFT code", "energy_above_hull_meV_per_atom": 42, "magnetic_order": "none"}, "notes_on_the_results": {"notes": ["Part of Ga 4p lies far down, among the s bands, which pull its lower mark down to −11.6 eV, and can pull its centre too, which comes out at −5.28 eV, so neither is given as a value.", "At the conduction-band bottom the band is so light that few k-points lie near it, so the shares within 0.3 eV of it may be off by 10 points.", "The rest of the states lies in shells that aren't named, such as most elements' outer s, or in no orbital, as between the atoms. At the conduction-band bottom it is so large that the named shells are a poor description. Most metals' empty p shells aren't projected on, so their neighbours' counts and shares take in part of that weight."]}, "run_times": {"this_property": ["Our DFT code, r²SCAN+rVV10 single point with density of states (8 atoms, 5×5×5 k-mesh, 10×10×10 k-mesh for the density of states): 47 s on 16 vCPUs (Intel Xeon)."]}}